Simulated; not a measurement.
{"formula": "Sr4Rh2ZrO9", "space_group": "P321", "property": "band gap", "method": {"name": "HSE06, without phonons or spin–orbit coupling, but for the values that name the coupling", "program": "dft", "known_error": "In our tests on 13 compounds of Ru, Rh or Os without moments, to which it gave under 2.3 eV, HSE06's gap was always wider than the measured one, by 0.35 eV on average."}, "notes": ["If this gap lies between the filled and the empty d levels of Rh, excitations within that shell can absorb light far below it."], "values": {"band_gap_eV": 3.87, "gap_type": "indirect", "valence_top_at": "Γ", "conduction_bottom_at": "L", "least_direct_gap_eV": 3.9, "least_direct_gap_at": "L", "band_gap_with_spin_orbit_eV": 3.81}, "structure": {"cell": {"a": 9.701, "c": 8.145}, "sites": [["Sr", "3e", 0.3693, 0, 0], ["Sr", "3f", 0.3209, 0, 0.5], ["Sr", "6g", 0.0367, 0.7003, 0.7469], ["Rh", "2c", 0, 0, 0.3333], ["Rh", "2d", "1/3", "2/3", 0.5703], ["Rh", "2d", "1/3", "2/3", 0.9037], ["Zr", "1a", 0, 0, 0], ["Zr", "2d", "1/3", "2/3", 0.24], ["O", "3f", 0.8431, 0, 0.5], ["O", "6g", 0.0032, 0.1656, 0.1736], ["O", "6g", 0.1611, 0.5155, 0.7369], ["O", "6g", 0.1782, 0.684, 0.0632], ["O", "6g", 0.1867, 0.6935, 0.4114]], "relaxed_in": "r²SCAN", "starting_structure": "a guess, made by putting other elements into another crystal's structure, and relaxing or resizing it with learned potentials"}, "ground_state": {"method": "r²SCAN", "program": "dft", "energy_above_hull_meV_per_atom": 0, "band_gap_eV": 2.39, "magnetic_order": "none"}, "notes_on_the_results": {"notes": ["The gap with spin–orbit coupling is HSE06's, less the 0.06 eV that the coupling takes from the gap in r²SCAN on this structure."]}, "run_times": {"this_property": ["HSE06 single point with band energies (48 atoms, 18 k-points, bands at 3 k-points): 74 s on 32 vCPUs (AMD EPYC).", "r²SCAN+SOC single point with band energies (48 atoms, 18 k-points, with a search for the band edges over many further k-points): 3.8 min on 16 vCPUs (AMD EPYC).", "Together these used 1.7 vCPU-hours.", "Of these, the runs added for a study of the band edges with spin–orbit coupling (methods run: r²SCAN+SOC) used 61 vCPU-minutes.", "A calculation may also rest on runs that weren't added for it."]}}